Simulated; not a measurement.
{"formula": "Ni6AsP", "space_group": "Amm2", "property": "orbital make-up of the electronic states", "method": {"name": "r²SCAN, with Löwdin's projections of the states", "program": "our DFT code", "known_error": "In our tests on 61 crystals, our DFT code and VASP agreed within 0.05 eV on a centre and 1 point on a share nine times in ten, but another choice of orbitals often changes a share by 10 to 60% of itself, and typically moves a centre by 0.1 eV, or by 0.3 for an early metal's d and 0.7 for a metal's p."}, "notes": ["Our DFT code projects the states on free atoms' orbitals, made orthogonal by Löwdin's method, and our own script averages over energy, so counts and shares are approximate.", "A shell's centre is the mean energy of the middle 80% of its filled states, over all its element's atoms, and its marks are the means around their 10% and 90% points. Its count includes its share of the bonds, so a formally empty shell has one too.", "Energies are from the Fermi level, and states are counted down to −12 eV, or −17 for As 4s, As 4p and P 3p. A shell may have gaps between its marks, so its centre is a mean and needn't be a level. Weight in a distant band can pull a mark far out, and the centre too.", "Densities of states are of both spins, and are converged to about 5%, except beside narrow peaks and in dips. Those at the Fermi level are averaged over about 0.1 eV, so beside a steep edge they take in its tail.", "The rest of the states lies in shells that aren't named, such as most elements' outer s, or in no orbital, as between the atoms. Most metals' empty p shells aren't projected on, so their neighbours' counts and shares take in part of that weight."], "values": {"filled_shells": {"Ni 3d": {"electrons_per_atom": 8.9, "centre_eV": -2.11, "lower_mark_eV": -4.2, "upper_mark_eV": -0.7}, "As 4s": {"electrons_per_atom": 1.6, "centre_eV": -12.91, "lower_mark_eV": -14.1, "upper_mark_eV": -6.9}, "As 4p": {"electrons_per_atom": 3.8, "centre_eV": -5.7, "lower_mark_eV": -7.8, "upper_mark_eV": -2.3}, "P 3p": {"electrons_per_atom": 3.8, "centre_eV": -5.96, "lower_mark_eV": -7.9, "upper_mark_eV": -2.5}}, "states_at_the_fermi_level_per_eV_per_atom": 0.71, "mean_states_per_eV_per_atom_in_ranges_from_the_fermi_level": {"−1.5 to 0 eV": 1.5, "−0.3 to 0 eV": 0.79, "0 to 0.3 eV": 0.62, "0 to 1.5 eV": 0.45}, "shares_at_the_fermi_level_percent": {"Ni 3d": 78, "As 4p": 7, "P 3p": 6, "As 4s": 1, "the rest": 8}, "states_at_the_fermi_level_per_eV_per_atom_of_its_element": {"Ni 3d": 0.74, "As 4s": 0.063, "As 4p": 0.39, "P 3p": 0.33}}, "structure": {"cell": {"a": 3.519, "b": 6.431, "c": 7.829}, "sites": [["Ni", "2a", 0, 0, 0], ["Ni", "2b", 0.5, 0, 0.2171], ["Ni", "4d", 0, 0.1961, 0.7208], ["Ni", "4e", 0.5, 0.2231, 0.4883], ["As", "2a", 0, 0, 0.4153], ["P", "2b", 0.5, 0, 0.8159]], "relaxed_in": "r²SCAN", "starting_structure": "a calculated one from the Alexandria database"}, "ground_state": {"method": "r²SCAN", "program": "our DFT code", "energy_above_hull_meV_per_atom": 76, "magnetic_order": "none"}, "notes_on_the_results": {"notes": ["Within 1.5 eV of the Fermi level the density of states, per eV and atom and averaged over about 0.1 eV, is highest (2.43) at −0.95 eV. Within 1.5 eV of the Fermi level it is lowest (0.29) at the upper end of that range."]}, "run_times": {"this_property": ["Our DFT code, r²SCAN single point with density of states (8 atoms, 490 k-points, 3,211-point k-mesh for the density of states): 38 s on 16 vCPUs (AMD EPYC)."]}}